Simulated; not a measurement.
{"series": "On fluorides and fluorinated surfaces, Ti(NMe₂)₄ hands one NMe₂ to a metal atom, and leaves with one of the surface's halogen atoms", "what_changes": "the surface", "about": "These values are gathered from the members' own records, and the series may have further members that aren't given here. A pair of members is compared in the methods that have both. The methods disagree on it if two put it in opposite orders, each by more than any stated margin, and it's otherwise too close to tell if one is within that margin. Signs are counted likewise. A percentage is null where the mean size is within the margin. Agreement between methods doesn't show that they're right.", "quantities": [{"quantity": "the largest rise on the whole way from the reactants to the products, any desorption included, in eV", "methods_and_checks": ["A model of a step in thermal atomic layer etching. Materials and reagents are varied systematically, so this pair needn't be a known or workable etch. A star marks what is bound to the surface. Each gas is the one written molecule, though some would condense or form dimers, as those of Al and Ga do strongly. Plane-wave PAW DFT on slabs in the DFT code, with no zero-point terms. A learned potential proposed the structures, r²SCAN+rVV10 converged them, and any other method is a single point on those. This sort missed our check against the temperatures at which chlorosilanes begin to exchange Cl for F on fluoride powders, which tests only an order. Over 14 cases, the path's highest point over the free reagent in r²SCAN+rVV10 put 16 of 22 like pairs (73%) in the measured order, where the mark was 75% and chance gives 50%. No other reagent or sort of surface was tested. Si(CH₃)₄, which doesn't react, lay above SiCl₄ on 5 of the 5 fluorides that have both values, where the mark was 5 of 6. No single step's measured barrier was found. RPBE has no dispersion term, so can put a state that dispersion binds, as it does a large adsorbed molecule, far too high. The methods' agreement is therefore also counted without it. A search with twice the effort and another seed led DFT to a highest saddle or a product over 0.1 eV lower in 8 of 28 repeated cases (by up to 1.19 eV), and to another sort of outcome in 3. On bare oxides alone, it found a lower one in 4 of 7. "], "members": [{"member": "HfF₄(100)", "note": "F* + Ti(NMe₂)₄ → NMe₂* + TiF(NMe₂)₃. NMe₂ is dimethylamide. Ti goes to a terminal F of the same Hf atom. The Ti–F bond is already made at the path's start, and its forming may have a barrier. In r²SCAN+rVV10 this path's own products lie 1.3 eV above the saddle. In r²SCAN+rVV10 it is the leaving molecule's desorption (with any later settling of the surface), after the exchange, from the most strongly bound state that a separate search found, into which no path was calculated. Along the path alone it's 1.50 eV. Its own record lists a doubt.", "r²SCAN+rVV10": 2.07, "HSE06-D3(BJ)": 1.92, "rev-vdW-DF2": 1.62, "RPBE": 0.56, "ωB97M-V": 2.05}, {"member": "LiF(100)", "note": "F* + Ti(NMe₂)₄ → NMe₂* + TiF(NMe₂)₃. NMe₂ is dimethylamide. Ti goes to a bridging F of the same Li atom. The Ti–F bond is already made at the path's start, and its forming may have a barrier. In r²SCAN+rVV10 this path's own products lie 0.3 eV above the saddle. No path was converged up to one of its minima, so a higher saddle may lie there. Its own record lists a doubt.", "r²SCAN+rVV10": 2.28, "HSE06-D3(BJ)": 2.54, "rev-vdW-DF2": 2.06, "RPBE": 3.33}, {"member": "fluorinated β-Ga₂O₃(010), with 11.6 F per nm²", "note": "F* + Ti(NMe₂)₄ → NMe₂* + TiF(NMe₂)₃. NMe₂ is dimethylamide. Ti goes to a bridging F of the same Ga atom. The Ti–F bond is already made at the path's start, and its forming may have a barrier. In r²SCAN+rVV10 this path's own products lie 0.4 eV above the saddle. No path was converged up to one of its minima, so a higher saddle may lie there. Its saddle is very loose, or another motion's. It's on the prepared surface, which can rebuild to a lower form. In r²SCAN+rVV10 it is the leaving molecule's desorption (with any later settling of the surface), after the exchange, from the most strongly bound state that was found, into which no path was calculated. Along the path alone it's 1.94 eV. Its own record lists a doubt. ", "HSE06-D3(BJ)": 2.79, "rev-vdW-DF2": 2.4, "RPBE": 0.38}]}, {"quantity": "the adsorption energy, in eV", "methods_and_checks": ["A model of a step in thermal atomic layer etching. Materials and reagents are varied systematically, so this pair needn't be a known or workable etch. A star marks what is bound to the surface. Each gas is the one written molecule, though some would condense or form dimers, as those of Al and Ga do strongly. Plane-wave PAW DFT on slabs in the DFT code, with no zero-point terms. A learned potential proposed the structures, r²SCAN+rVV10 converged them, and any other method is a single point on those. This sort missed our check against the temperatures at which chlorosilanes begin to exchange Cl for F on fluoride powders, which tests only an order. Over 14 cases, the path's highest point over the free reagent in r²SCAN+rVV10 put 16 of 22 like pairs (73%) in the measured order, where the mark was 75% and chance gives 50%. No other reagent or sort of surface was tested. Si(CH₃)₄, which doesn't react, lay above SiCl₄ on 5 of the 5 fluorides that have both values, where the mark was 5 of 6. No single step's measured barrier was found. RPBE has no dispersion term, so can put a state that dispersion binds, as it does a large adsorbed molecule, far too high. The methods' agreement is therefore also counted without it. A search with twice the effort and another seed led DFT to a highest saddle or a product over 0.1 eV lower in 8 of 28 repeated cases (by up to 1.19 eV), and to another sort of outcome in 3. On bare oxides alone, it found a lower one in 4 of 7. "], "members": [{"member": "HfF₄(100)", "note": "F* + Ti(NMe₂)₄ → NMe₂* + TiF(NMe₂)₃. NMe₂ is dimethylamide. The gas is bound as an adduct, by its Ti to the surface's F. Its own record lists a doubt.", "r²SCAN+rVV10": -2.05, "HSE06-D3(BJ)": -1.83, "rev-vdW-DF2": -1.55, "RPBE": 0.49, "ωB97M-V": -2.02}, {"member": "LiF(100)", "note": "F* + Ti(NMe₂)₄ → NMe₂* + TiF(NMe₂)₃. NMe₂ is dimethylamide. Its own record lists a doubt.", "r²SCAN+rVV10": -0.59, "HSE06-D3(BJ)": -0.95, "rev-vdW-DF2": -0.39, "RPBE": 0.8}, {"member": "fluorinated β-Ga₂O₃(010), with 11.6 F per nm²", "note": "F* + Ti(NMe₂)₄ → NMe₂* + TiF(NMe₂)₃. NMe₂ is dimethylamide. The gas is bound as an adduct, by its Ti to the surface's F. It's on the prepared surface, which can rebuild to a lower form. Its own record lists a doubt.", "r²SCAN+rVV10": -3.68, "HSE06-D3(BJ)": -3.42, "rev-vdW-DF2": -3.04, "RPBE": -0.28}], "agreement": {"margin": 0.03, "all methods but RPBE": {"on_each_member's_sign": {"agree": 3, "disagree": 0}, "on_each_pair's_order": {"agree": 3, "disagree": 0}}, "all methods": {"on_each_member's_sign": {"agree": 1, "disagree": 2}, "on_each_pair's_order": {"agree": 3, "disagree": 0}}, "HSE06-D3(BJ) against r²SCAN+rVV10": {"on_each_member's_sign": {"agree": 3, "disagree": 0}, "on_each_pair's_order": {"agree": 3, "disagree": 0}, "mean_difference": 0.04, "mean_absolute_difference_as_percent_of_the_mean_size": 13.3, "mean_absolute_difference_in_changes_between_members_as_percent_of_their_mean_size": 20.1}, "rev-vdW-DF2 against r²SCAN+rVV10": {"on_each_member's_sign": {"agree": 3, "disagree": 0}, "on_each_pair's_order": {"agree": 3, "disagree": 0}, "mean_difference": 0.447, "mean_absolute_difference_as_percent_of_the_mean_size": 21.2, "mean_absolute_difference_in_changes_between_members_as_percent_of_their_mean_size": 14.2}, "RPBE against r²SCAN+rVV10": {"on_each_member's_sign": {"agree": 1, "disagree": 2}, "on_each_pair's_order": {"agree": 3, "disagree": 0}, "mean_difference": 2.44, "mean_absolute_difference_as_percent_of_the_mean_size": 116.0, "mean_absolute_difference_in_changes_between_members_as_percent_of_their_mean_size": 65.0}}}, {"quantity": "the reaction energy, in eV", "methods_and_checks": ["A model of a step in thermal atomic layer etching. Materials and reagents are varied systematically, so this pair needn't be a known or workable etch. A star marks what is bound to the surface. Each gas is the one written molecule, though some would condense or form dimers, as those of Al and Ga do strongly. Plane-wave PAW DFT on slabs in the DFT code, with no zero-point terms. A learned potential proposed the structures, r²SCAN+rVV10 converged them, and any other method is a single point on those. This sort missed our check against the temperatures at which chlorosilanes begin to exchange Cl for F on fluoride powders, which tests only an order. Over 14 cases, the path's highest point over the free reagent in r²SCAN+rVV10 put 16 of 22 like pairs (73%) in the measured order, where the mark was 75% and chance gives 50%. No other reagent or sort of surface was tested. Si(CH₃)₄, which doesn't react, lay above SiCl₄ on 5 of the 5 fluorides that have both values, where the mark was 5 of 6. No single step's measured barrier was found. RPBE has no dispersion term, so can put a state that dispersion binds, as it does a large adsorbed molecule, far too high. The methods' agreement is therefore also counted without it. A search with twice the effort and another seed led DFT to a highest saddle or a product over 0.1 eV lower in 8 of 28 repeated cases (by up to 1.19 eV), and to another sort of outcome in 3. On bare oxides alone, it found a lower one in 4 of 7. "], "members": [{"member": "HfF₄(100)", "note": "F* + Ti(NMe₂)₄ → NMe₂* + TiF(NMe₂)₃. NMe₂ is dimethylamide. The surface after is in the lowest form that was found with the ligand on that atom, and not the path's own. Its own record lists a doubt.", "r²SCAN+rVV10": -0.61, "rev-vdW-DF2": -0.53, "RPBE": -0.27, "HSE06-D3(BJ)": -0.57, "ωB97M-V": -0.56}, {"member": "LiF(100)", "note": "F* + Ti(NMe₂)₄ → NMe₂* + TiF(NMe₂)₃. NMe₂ is dimethylamide. Its own record lists a doubt.", "r²SCAN+rVV10": 1.69, "HSE06-D3(BJ)": 1.59, "rev-vdW-DF2": 1.68, "RPBE": 1.71}, {"member": "fluorinated β-Ga₂O₃(010), with 11.6 F per nm²", "note": "F* + Ti(NMe₂)₄ → NMe₂* + TiF(NMe₂)₃. NMe₂ is dimethylamide. It's on the prepared surface, which can rebuild to a lower form. Its own record lists a doubt.", "r²SCAN+rVV10": -1.74, "HSE06-D3(BJ)": -1.71, "rev-vdW-DF2": -1.77, "RPBE": -1.37}], "agreement": {"margin": 0.03, "all methods but RPBE": {"on_each_member's_sign": {"agree": 3, "disagree": 0}, "on_each_pair's_order": {"agree": 3, "disagree": 0}}, "all methods": {"on_each_member's_sign": {"agree": 3, "disagree": 0}, "on_each_pair's_order": {"agree": 3, "disagree": 0}}, "rev-vdW-DF2 against r²SCAN+rVV10": {"on_each_member's_sign": {"agree": 3, "disagree": 0}, "on_each_pair's_order": {"agree": 3, "disagree": 0}, "mean_difference": 0.0133, "mean_absolute_difference_as_percent_of_the_mean_size": 3.0, "mean_absolute_difference_in_changes_between_members_as_percent_of_their_mean_size": 3.2}, "HSE06-D3(BJ) against r²SCAN+rVV10": {"on_each_member's_sign": {"agree": 3, "disagree": 0}, "on_each_pair's_order": {"agree": 3, "disagree": 0}, "mean_difference": -0.01, "mean_absolute_difference_as_percent_of_the_mean_size": 4.2, "mean_absolute_difference_in_changes_between_members_as_percent_of_their_mean_size": 4.1}, "RPBE against r²SCAN+rVV10": {"on_each_member's_sign": {"agree": 3, "disagree": 0}, "on_each_pair's_order": {"agree": 3, "disagree": 0}, "mean_difference": 0.243, "mean_absolute_difference_as_percent_of_the_mean_size": 18.1, "mean_absolute_difference_in_changes_between_members_as_percent_of_their_mean_size": 10.2}}}]}